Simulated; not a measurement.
{"formula": "SrCu2O2", "space_group": "I4_1/amd", "property": "point defect", "of": {"defect": "N on O's site"}, "method": {"name": "r²SCAN supercell at one k-point, searched from several starting structures in PBEsol, corrected for its size, and set against HSE06's band edges", "program": "VASP 6.6.1, with our DFT code for the band edges and the permittivity, and pydefect 0.10.1 for the correction", "known_error": "Twenty-four acceptors' levels were 0.26 eV from measured ones on average, and mostly too deep; formation energies were 0.5 eV off for Schottky and Frenkel pairs, nearly all in halides, and a like calculation of neutral oxygen vacancies was 0.8 eV off."}, "notes": ["Charges from +1 to −1 were calculated, in a supercell of 50 atoms whose images lie 9.8 Å apart. There, at one mean-value k-point, away from Γ, VASP relaxed seven defect structures with PBEsol, and then, with r²SCAN, the best at each charge that the defect held. A relaxation stops, often at its first step in the second functional, once it is predicted to gain under 4 meV more in the first or 8 meV in the second, and that gain is counted. One that runs out of steps may have up to 50 meV left. The size correction (after Kumagai and Oba) uses a static permittivity of 8.8 to 15.9 by axis.", "N₂ and O₂ are taken as no richer than at 1000 K and 1 bar, and all else is at 0 K.", "Each charge's spin was chosen in PBEsol, at a k-point that splits degenerate levels, so a higher one may be the true one. Only the nearest neighbours are listed, so longer bonds may be left out. HSE06 often makes so wide a gap too narrow, by a few tenths of an eV or, in the widest, by over 2 eV, so levels may lie further from one edge or both than is given, and one just inside the true gap may be missed. The edges' error also passes into the formation energies of charged states, and of those with a shallow or localised carrier.", "The remaining notes are on the crystal's structure and ground state.", "r²SCAN binds monovalent Cu in oxides too weakly against divalent Cu and the metal, by about 0.1 eV for each Cu atom in our test against measurement. So it makes Cu₂O unstable against CuO and Cu, though the real one is stable.", "r²SCAN puts Cu's and Ag's filled d levels too high, so such a compound's gap is typically 0.8 to 1.5 eV too narrow, and can close."], "caution": "Some of these results are doubtful; see the notes after them.", "values": {"host_band_gap_eV": 3.19, "stable_charges": [0, -1], "further_charges_may_be_stable": true, "transition_levels": [{"charges": "0/-1", "above_valence_band_eV": 1.41, "below_conduction_band_eV": 1.78}], "formation_energy_with_fermi_level_at_valence_band_top_eV": {"0": 3.27, "-1": 4.67}, "formation_energy_with_fermi_level_in_mid_gap_eV": 3.08, "growth_for_these_energies": {"favours_the_defect": "most", "chemical_potentials_from_elements_at_0_K_eV": {"N": -1.03, "O": -1.62}, "in_equilibrium_with": ["the phases into which the crystal would decompose, in its place", "elemental Cu", "N₂ gas at 1000 K and 1 bar", "solid Sr₂CuO₃ from the Materials Project"]}, "unpaired_electrons": {"0": 1, "-1": 0}, "capture_of_a_carrier": {"charge_before": 0, "captures": "electron", "zero_phonon_line_eV": 1.78, "relaxation_energy_eV": 0.4, "mean_phonon_energy_meV": 45, "huang_rhys_factor": 8.9, "classical_barrier_to_nonradiative_capture_eV": 1.19, "emission_peak_if_radiative_eV": 1.38, "emission_width_at_300_K_eV": 0.38}}, "structure": {"origin_choice": 2, "cell": {"a": 5.459, "c": 9.795}, "sites": [["Sr", "4a", 0, 0.75, 0.125], ["Cu", "8d", 0, 0, 0.5], ["O", "8e", 0, 0.25, 0.1251]], "relaxed_in": "r²SCAN", "starting_structure": "a calculated one from the Materials Project"}, "ground_state": {"method": "r²SCAN", "program": "our DFT code", "energy_above_hull_meV_per_atom": 29, "magnetic_order": "none"}, "notes_on_the_results": {"notes": ["Aligned by the mean electrostatic potential, HSE06's valence-band top lies 0.92 eV below r²SCAN's, and its conduction-band bottom 0.12 eV above r²SCAN's, whose gap is 2.15 eV with the supercell's settings. Unless it is said below, a deep level stays put while those edges move, so its depth changes by that edge's shift.", "It isn't clear whether one of its orbitals shifts with a band edge from r²SCAN to HSE06, which leaves its donor level (between 2.38 and 3.19 eV below the conduction-band bottom) unsettled.", "At a charge of −1, it has 2 Cu at 1.82 Å and 3 Sr at 2.42 to 2.67 Å, where O had 2 Cu at 1.83 Å and 3 Sr at 2.45 to 2.73 Å. At a charge of 0, with one unpaired electron and 73% of the atoms' spin on one N and two Cu, it has 2 Cu at 1.80 Å and 3 Sr at 2.54 to 2.78 Å, where O had 2 Cu at 1.83 Å and 3 Sr at 2.45 to 2.73 Å. At a charge of +1, with two unpaired electrons and 49% of the atoms' spin on one N and two Cu, it has 2 Cu at 1.80 Å and 3 Sr at 2.52 to 2.82 Å, where O had 2 Cu at 1.83 Å and 3 Sr at 2.45 to 2.73 Å.", "These energies put the crystal 29 meV per atom above its competing phases of other formulas, which is within the functional's error, so it is taken as level with them, which narrows the chemical potentials' range or fixes them.", "At a charge of 0 the defect can capture an electron from the conduction-band bottom, which frees 1.78 eV. The atoms then move, by 1.8 amu^½ Å in mass-weighted distance, and give 0.40 eV to phonons, so the emission peaks at 1.38 eV. Of that relaxation, 0.22 eV is the correction for the cell's size, mostly for the ions' polarisation beyond it. The motion and its forces are only those within the cell. By the forces that set off that motion, the phonons' mean energy is 45 meV, and so the Huang–Rhys factor is 8.9. That makes the band 0.32 eV wide at half its height in the cold, and 0.38 eV at 300 K. The two states' parabolas cross 1.2 eV up, which is the classical barrier to capture without light. Any error in HSE06's gap passes into these energies. Stiff modes rule the phonons' mean energy, so the Huang–Rhys factor is a lower bound. In our tests in GaN, this method's emission peaks were 0.15 to 0.9 eV too low.", "The energy at a charge of +1 turns on whether one of its orbitals shifts with a band edge from r²SCAN to HSE06, so neither that nor its levels are settled. Whether a charge more positive than 0 is stable isn't known, since that turns on an energy that this method can't give.", "These numbers aren't settled, and are only for information. With the Fermi level at the valence-band top, the formation energy came out at 2.45 eV at a charge of +1. Counted from the valence-band top, the runs put the level (+1/0) at 0.81 eV."]}, "run_times": {"this_property": ["Our DFT code, r²SCAN single point (10 atoms, 75 k-points): 5 s on 4 vCPUs (Intel Xeon Platinum 8488C).", "Our DFT code, HSE06 single point (10 atoms, 75 k-points): 12 s on 16 vCPUs (AMD EPYC).", "Our DFT code, r²SCAN single point with band energies (10 atoms, 147 k-points, bands at 4 k-points): 7 s on 4 vCPUs (AMD EPYC).", "Our DFT code, r²SCAN DFPT Γ-point phonons, permittivity and Born charges with their ground state (10 atoms, 5×5×5 k-mesh, further k-points of its own for the field's response): 24 s on 16 vCPUs (AMD EPYC).", "pydefect, finite-size charge corrections, 14 runs: 2 to 3 s each on 4 vCPUs, summing to 31 s.", "Its runs, timed or not, include those on the perfect crystal, and any on an element, but not those behind its hull of competing phases."]}}